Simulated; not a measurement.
{"formula": "Co2PdGe2", "space_group": "P4/mbm", "property": "plasma frequency and Fermi velocity", "method": {"name": "r²SCAN", "program": "The DFT code and BoltzTraP2 26.3.1", "known_error": "In our tests on 28 metals, its plasma frequencies missed the measured ones by 13% in the median and were mostly too high, most of all in the magnets Fe and FeSn, at 1.7 and 2.6 times the measured."}, "notes": ["BoltzTraP2 interpolated the bands from 657 irreducible k-points. The sums over the Fermi surface are at 300 K, without spin–orbit coupling. The plasma frequency is Drude's, unscreened. All electrons are taken to have one mean free path λ, which isn't calculated. Correlations that make electrons heavier are left out.", "These are the figures of the magnetic order that is given, and can change much with that order.", "The remaining notes are on the crystal's structure and ground state.", "r²SCAN puts the magnetic metals Cr, Fe and Co too low in energy beside many of their compounds, so one that has been made can seem unstable, most of all where that element is among its competing phases.", "r²SCAN can give a metal moments that are too large, or that the real one lacks, and can choose the wrong order."], "structure": {"cell": {"a": 6.799, "c": 2.756}, "sites": [["Co", "4g", 0.1401, 0.6401, 0], ["Pd", "2b", 0, 0, 0.5], ["Ge", "4h", 0.3458, 0.8458, 0.5]], "relaxed_in": "r²SCAN", "starting_structure": "a calculated one from the Alexandria database"}, "values": {"plasma_frequency_eV": 3.36, "rms_fermi_velocity_1e5_m_per_s": 3.39, "resistivity_times_mean_free_path_1e-16_ohm_m2": 15.4, "lowest_plasma_frequency_eV": 2.93, "highest_plasma_frequency_eV": 4.1, "resistivity_times_mean_free_path_along_best_axis_1e-16_ohm_m2": 10.2, "resistivity_times_mean_free_path_along_worst_axis_1e-16_ohm_m2": 20.7}, "ground_state": {"method": "r²SCAN", "program": "dft", "energy_above_hull_meV_per_atom": 141, "magnetic_order": "antiferromagnetic"}, "notes_on_the_results": {"notes": ["The plasma frequency is 2.93 eV in the ab plane and 4.10 along c, with a root mean square of 3.36. On their own k-mesh, these sums have 0.48 states per eV and atom at the Fermi level.", "The resistivity times λ is 20.7 × 10⁻¹⁶ Ω m² in the ab plane and 10.2 along c, with a harmonic mean of 15.4."]}, "run_times": {"this_property": ["r²SCAN single point with band energies, 6 runs (10 atoms, 650 k-points, spin-polarised): from 16 s (bands at 108 k-points) to 45 s (bands at 320 k-points) on 16 vCPUs (AMD EPYC), summing to 3.0 min.", "BoltzTraP2, band interpolation and Boltzmann transport, 3 runs (10 atoms, 14 bands): from 3 s (108 irreducible k-points) to 6 s (657 irreducible k-points) on 4 vCPUs (Intel Xeon), summing to 13 s.", "Together these used 49 vCPU-minutes."]}}